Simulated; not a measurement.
{"subject": "Diffusion of one Zn adatom at a close-packed step of Cu(100)", "series": ["Adatoms at a close-packed step of Cu(100), in which the adatom changes", "Zn adatoms at a close-packed step of metals' fcc (100) faces, in which the substrate's metal changes"], "substrate": "The cell has Cu₈₀ and one adatom, in 10.07 × 11.54 Å at 84°, and is 22.9 Å high. It was cut from the fcc crystal (a = 3.561 Å in r²SCAN+rVV10), with close-packed rows along x, and its lowest 40 atoms are held. The slab is the vicinal (9 1 1) face, whose straight steps have no kinks and lie only four or five rows apart. The clean slab was relaxed in each semilocal method, also from one random shake, which found nothing lower by over 0.02 eV. No other reconstruction was tried, whatever the real face does.", "method": {"r²SCAN+rVV10": "Plane-wave PAW in the DFT code, with a cutoff of 450 eV (the middle of a smooth one), 3 × 3 k-points centred on Γ, Gaussian smearing of 0.15 eV extrapolated to zero, and a dipole correction. Sites and saddles were run without spin, unless a test of each found a lower magnetic state. Each site and saddle is converged to 0.03 eV/Å on DFT's own forces, and each saddle's DFT curvature along its path is negative or nearly zero, unless a doubt says otherwise. Forces had an SCF tolerance of 1e-6 eV an atom, which is looser than the default. Each energy had the default, and the program's search for lower electronic states.", "PBEsol": "Converged in the same way at its own lattice constant (+0.1%), with a cutoff of 420 eV. Its points began at r²SCAN+rVV10's, and it had no search of its own for other sites or paths.", "RPBE": "Converged in the same way at its own lattice constant (+3.2%), with a cutoff of 420 eV. Its points began at r²SCAN+rVV10's, and it had no search of its own for other sites or paths.", "search": "The learned potential PET-MAD-S v1.6.0 and then PET-OMAD-S v1.0.0, corrected to this case's 22 r²SCAN+rVV10 points, proposed the structures. From 19 unlike places it found 4 sites and traced 6 paths between sites, and 1 exchange with one surface atom, of which DFT followed the lowest if it came within about 0.6 eV of the hops. Every energy here is DFT's, but which sites a saddle joins, and the stability of each point in other directions, rest on that corrected potential.", "left_out": "The energies have no zero-point or thermal part, and no spin–orbit coupling. The cell is neutral, and the surface has no defects but those named."}, "known_errors": ["Against 5 measured barriers along steps, r²SCAN+rVV10's median error is 35% (0.27 eV), and against 10 measured Ehrlich–Schwoebel barriers it is 0.15 eV (120% of their mean size), with 0.68 eV the worst. PBEsol's are 39% and 136%, and RPBE's 30% and 98%. Always guessing the median measured value would err by 18% and 0.05 eV (44%), so both miss our marks. It was noticed afterwards that one measured descent probably counts from a trap at the step's brink. Counted so, r²SCAN+rVV10's median error falls to 0.10 eV (85%), which still misses. Real steps have kinks, at which descent can be easier. On flat faces, mostly of metals, r²SCAN+rVV10's barriers have a median error of 26% against 87 measurements, which misses our mark of 20%.", "Against 26 measured adsorption energies of metal atoms, nearly all on metals, r²SCAN+rVV10's median error is 26% (0.53 eV; always guessing the measured median gives 15%), and it binds too strongly in 21. That misses our mark of 10%.", "A harder search from other starts, begun on another potential, was made for 7 random cases of this sort (1 slower one had not ended, and may do worse). It changed none of 27 barriers by over 0.03 eV, and 1 more had a value in only one of the searches. Rearranged structures are only met by chance, and it met one over 0.1 eV below the usual search's lowest in none of those cases.", "In 4 random cases at steps, one more layer with a finer k-mesh and more vacuum changed barriers by a mean of 0.02 eV (4% of their mean size) and at most 0.05 eV, and adsorption energies by a mean of 0.01 eV (1% or less of their mean size) and at most 0.01 eV. It changed one case's Ehrlich–Schwoebel barriers by more, from +0.09 to -0.06 eV by a hop, and from -0.07 to -0.16 by exchange. Wider terraces weren't tried. "], "meanings": "An adsorption energy is from the clean slab and the free atom, and is negative where the atom binds. The terrace's hop runs along the step, between the first and second rows behind the edge's own. A barrier for descending counts from the lowest site at the brink, or from the terrace's if the brink has none. An Ehrlich–Schwoebel barrier is the descent's saddle less that of the terrace's hop. In an exchange the adatom takes the place of an atom of the edge, and pushes it out to the step's foot. Exchange on the terrace and along the foot isn't covered, though on some (100) faces it is the terrace's easier move.", "energies_eV": {"barrier for hopping on the terrace": {"r²SCAN+rVV10": 0.414, "PBEsol": 0.413, "RPBE": 0.264}, "barrier for hopping along the step's foot": {"r²SCAN+rVV10": 0.309, "PBEsol": 0.303, "RPBE": 0.226}, "barrier for descending by a hop": {"r²SCAN+rVV10": 0.499, "PBEsol": 0.5, "RPBE": 0.277}, "Ehrlich–Schwoebel barrier, by a hop": {"r²SCAN+rVV10": 0.184, "PBEsol": 0.173, "RPBE": 0.079}, "barrier for descending by exchange": {"r²SCAN+rVV10": 0.591, "PBEsol": 0.622, "RPBE": 0.533}, "Ehrlich–Schwoebel barrier, by exchange": {"r²SCAN+rVV10": 0.276, "PBEsol": 0.294, "RPBE": 0.335}, "energy at the step's foot, from the terrace": {"r²SCAN+rVV10": -0.391, "PBEsol": -0.373, "RPBE": -0.266}, "adsorption energy at the step's foot": {"r²SCAN+rVV10": -2.105, "PBEsol": -1.998, "RPBE": -1.112}}, "agreement_between_methods": ["The barrier for hopping along the step's foot spans 0.083 eV among these 3 methods, or 30% of their mean size.", "The adsorption energy at the step's foot spans 0.993 eV among these 3 methods, or 57% of their mean size.", "Of descent by a hop and descent by exchange, descent by a hop is lower in r²SCAN+rVV10, PBEsol and RPBE.", "They agree on the sign of each energy that more than one of them gives."], "rates_per_second": {"about": "At 25, 100, 250 and 400 °C, for crossing one copy of that saddle from the site that its barrier counts from, by transition-state theory with no tunnelling or recrossing. Every method takes r²SCAN+rVV10's prefactors, which treat the adatom alone, on a held slab, as a quantum harmonic oscillator. The prefactors haven't been checked against measurements, and an error of 0.1 eV in a barrier changes a rate 49-fold at 25 °C and 5.6-fold at 400 °C.", "hopping on the terrace": {"prefactor": "4.1e12, 4.1e12, 4.1e12, 4.1e12 (from vibrations of 3.2, 3.3 and 4.4 THz at the site, and 2.6 and 4.5 THz across the saddle)", "r²SCAN+rVV10": "4.1e5, 1.1e7, 4.2e8, 3.2e9", "PBEsol": "4.3e5, 1.1e7, 4.3e8, 3.3e9", "RPBE": "1.4e8, 1.1e9, 1.2e10, 4.3e10", "fastest_over_slowest": "3.4e2, 1.1e2, 28, 13"}, "hopping along the step's foot": {"prefactor": "3.6e12, 3.6e12, 3.6e12, 3.6e12 (from vibrations of 3.1, 4.0 and 4.6 THz at the site, and 3.2 and 4.9 THz across the saddle)", "r²SCAN+rVV10": "2.2e7, 2.4e8, 3.8e9, 1.7e10", "PBEsol": "2.7e7, 2.9e8, 4.3e9, 1.9e10", "RPBE": "5.5e8, 3.2e9, 2.4e10, 7.3e10", "fastest_over_slowest": "25, 13, 6.3, 4.2"}, "descending by a hop": {"prefactor": "5.0e12, 4.9e12, 4.9e12, 4.9e12 (from vibrations of 3.2, 3.2 and 4.4 THz at the site, and 2.2 and 4.1 THz across the saddle)", "r²SCAN+rVV10": "1.8e4, 9.0e5, 7.7e7, 9.0e8", "PBEsol": "1.8e4, 8.7e5, 7.5e7, 8.9e8", "RPBE": "1.0e8, 9.0e8, 1.1e10, 4.1e10", "fastest_over_slowest": "5.9e3, 1.0e3, 1.4e2, 47"}, "descending by exchange": {"prefactor": "4.1e12, 4.1e12, 4.1e12, 4.1e12 (assumed to be that for hopping on the terrace, so these rates may be tenfold off or more)", "r²SCAN+rVV10": "4.2e2, 4.3e4, 8.3e6, 1.5e8", "PBEsol": "1.3e2, 1.6e4, 4.2e6, 9.0e7", "RPBE": "4.0e3, 2.6e5, 3.0e7, 4.2e8", "fastest_over_slowest": "32, 16, 7.2, 4.6"}}, "sites_and_saddles_in_r²SCAN+rVV10": {"terrace site": {"nearest_neighbours_A": "2 Cu at 2.43, 1 Cu at 2.44, 1 Cu at 2.45", "distance_beyond_the_edge's_row_A": -3.76, "height_over_the_edge's_row_A": 1.72, "most_displaced_atom_of_the_slab": "Cu, by 0.05 Å", "adatom's_Bader_charge_e": 0.14, "adatom's_Hirshfeld_moment_muB": 0.0, "change_in_the_work_function_eV": -0.14, "atoms_around_the_adatom_A": "Zn 0.00 0.00 0.00; Cu 1.28 -0.99 -1.80; Cu -1.29 -0.99 -1.80; Cu 1.28 1.52 -1.41; Cu -1.28 1.52 -1.42; Cu 0.00 0.56 -3.38"}, "saddle on the terrace": {"energy_over_the_terrace_site_eV": 0.414, "nearest_neighbours_A": "1 Cu at 2.36, 1 Cu at 2.38", "distance_beyond_the_edge's_row_A": -3.76, "height_over_the_edge's_row_A": 2.05, "most_displaced_atom_of_the_slab": "Cu, by 0.03 Å", "adatom's_Bader_charge_e": 0.14, "adatom's_Hirshfeld_moment_muB": 0.0, "change_in_the_work_function_eV": -0.2, "adatom's_rough_share_of_the_motion_along_the_path": 0.98, "atoms_around_the_adatom_A": "Zn 0.00 0.00 0.00; Cu 0.00 -0.93 -2.17; Cu 0.00 1.58 -1.78; Cu 2.50 -0.91 -2.14; Cu -2.51 -0.91 -2.14; Cu 2.51 1.56 -1.76; Cu -2.51 1.56 -1.76; Cu -1.26 0.61 -3.70; Cu 1.26 0.61 -3.70"}, "site at the brink": {"energy_over_the_terrace_site_eV": 0.099, "nearest_neighbours_A": "2 Cu at 2.42, 1 Cu at 2.45, 1 Cu at 2.46", "distance_beyond_the_edge's_row_A": -1.26, "height_over_the_edge's_row_A": 1.71, "most_displaced_atom_of_the_slab": "Cu, by 0.06 Å", "adatom's_Bader_charge_e": 0.13, "adatom's_Hirshfeld_moment_muB": 0.0, "change_in_the_work_function_eV": -0.12, "atoms_around_the_adatom_A": "Zn 0.00 0.00 0.00; Cu 1.29 -1.00 -1.79; Cu -1.29 -1.00 -1.79; Cu 1.27 1.52 -1.45; Cu -1.28 1.52 -1.45; Cu -0.01 0.58 -3.37; Cu -0.01 -1.92 -3.72"}, "saddle of the descent by a hop": {"energy_over_the_terrace_site_eV": 0.599, "nearest_neighbours_A": "2 Cu at 2.41", "distance_beyond_the_edge's_row_A": 0.48, "height_over_the_edge's_row_A": 2.03, "most_displaced_atom_of_the_slab": "Cu, by 0.03 Å", "adatom's_Bader_charge_e": 0.12, "adatom's_Hirshfeld_moment_muB": 0.0, "change_in_the_work_function_eV": -0.19, "adatom's_rough_share_of_the_motion_along_the_path": 0.99, "atoms_around_the_adatom_A": "Zn 0.00 0.00 0.00; Cu 1.26 -0.15 -2.05; Cu -1.26 -0.15 -2.05; Cu 1.26 -2.62 -2.41; Cu -1.26 -2.62 -2.41; Cu 0.00 1.43 -3.50; Cu 0.00 -1.09 -3.95"}, "saddle of the descent by exchange": {"energy_over_the_terrace_site_eV": 0.69, "nearest_neighbours_A": "1 Cu at 2.31, 1 Cu at 2.34, 1 Cu at 2.39, 1 Cu at 2.58", "distance_beyond_the_edge's_row_A": -0.86, "height_over_the_edge's_row_A": 1.15, "most_displaced_atom_of_the_slab": "Cu, by 1.21 Å, with its neighbours 1 Cu at 2.34, 1 Zn at 2.34, 1 Cu at 2.36, 1 Cu at 2.64, 1 Cu at 2.76 Å", "adatom's_Bader_charge_e": 0.15, "adatom's_Hirshfeld_moment_muB": 0.0, "change_in_the_work_function_eV": -0.06, "adatom's_rough_share_of_the_motion_along_the_path": 0.49, "atoms_around_the_adatom_A": "Zn 0.00 0.00 0.00; Cu -0.79 -1.69 -1.36; Cu -0.69 2.16 -0.58; Cu 1.85 1.17 -0.97; Cu 1.75 -1.40 -1.28; Cu 0.54 0.09 -2.83; Cu -3.07 1.08 -0.97; Cu -1.92 0.07 -2.84; Cu 0.61 2.60 -2.51; Cu -3.24 -1.42 -1.34; Cu 0.56 -2.41 -3.25; Cu -1.95 2.62 -2.50; Cu 3.07 0.11 -2.83"}, "site at the step's foot": {"energy_over_the_terrace_site_eV": -0.391, "nearest_neighbours_A": "2 Cu at 2.44, 2 Cu at 2.47, 1 Cu at 2.51", "distance_beyond_the_edge's_row_A": 2.53, "height_over_the_edge's_row_A": 0.0, "most_displaced_atom_of_the_slab": "Cu, by 0.06 Å", "adatom's_Bader_charge_e": 0.18, "adatom's_Hirshfeld_moment_muB": 0.0, "change_in_the_work_function_eV": -0.1, "atoms_around_the_adatom_A": "Zn 0.00 0.00 0.00; Cu -1.31 -0.93 -1.83; Cu 1.31 -0.94 -1.83; Cu 1.27 1.57 -1.44; Cu -1.26 1.57 -1.44; Cu 0.00 -2.48 -0.37; Cu 0.00 0.57 -3.41; Cu 2.52 -2.50 -0.38; Cu -2.52 -2.50 -0.38"}, "saddle along the step's foot": {"energy_over_the_terrace_site_eV": -0.082, "nearest_neighbours_A": "1 Cu at 2.32, 1 Cu at 2.49, 1 Cu at 2.58, 1 Cu at 2.59", "distance_beyond_the_edge's_row_A": 2.3, "height_over_the_edge's_row_A": 0.31, "most_displaced_atom_of_the_slab": "Cu, by 0.16 Å", "adatom's_Bader_charge_e": 0.18, "adatom's_Hirshfeld_moment_muB": 0.0, "change_in_the_work_function_eV": -0.1, "adatom's_rough_share_of_the_motion_along_the_path": 0.95, "atoms_around_the_adatom_A": "Zn 0.00 0.00 0.00; Cu 0.00 -0.68 -2.22; Cu 0.00 1.81 -1.70; Cu 1.24 -2.18 -0.63; Cu -1.24 -2.18 -0.63; Cu 2.52 -0.63 -2.07; Cu -2.53 -0.63 -2.07; Cu -2.51 1.83 -1.73; Cu 2.51 1.83 -1.73; Cu 1.27 0.85 -3.68; Cu -1.27 0.85 -3.68; Cu 0.00 -3.18 -2.53"}}, "clean_surface": {"work_function_eV": {"r²SCAN+rVV10": 4.56, "PBEsol": 4.6, "RPBE": 4.28}}, "free_atom": {"moment_muB": {"r²SCAN+rVV10": 0.0, "PBEsol": 0.0, "RPBE": 0.0}}, "run_times": ["r²SCAN+rVV10 relaxation of a bulk metal in the DFT code (1 atoms): 8 s on 8 vCPUs (AMD EPYC).", "r²SCAN+rVV10 relaxation of a clean slab (80 atoms): 394 s on 16 vCPUs (AMD EPYC).", "search for sites and paths on the learned potential PET-MAD-S v1.6.0 (81 atoms): 354 s on 8 vCPUs (AMD EPYC).", "r²SCAN+rVV10 single points that steer the search in the DFT code, 4 runs (81 atoms): 55 to 380 s each on 16 vCPUs (AMD EPYC 9755, Intel Xeon, Intel Xeon 6975P-C).", "search for sites and paths on the learned potential PET-OMAD-S v1.0.0, corrected to the DFT points so far, 3 runs (81 atoms): 89 to 281 s each on 8 vCPUs (AMD EPYC, Intel Xeon).", "r²SCAN+rVV10 points that settle a minimum, and its search for lower states, in the DFT code, 3 runs (81 atoms): 508 to 1,129 s each on 16 vCPUs (Intel Xeon).", "r²SCAN+rVV10 points that settle a saddle, and its search for lower states, in the DFT code, 4 runs (81 atoms): 547 to 1,012 s each on 16 vCPUs (AMD EPYC, Intel Xeon).", "r²SCAN+rVV10 single point of a clean slab, with the search for lower states, in the DFT code (80 atoms): 399 s on 16 vCPUs (AMD EPYC).", "r²SCAN+rVV10 states of a free atom in the DFT code (1 atoms): 23 s on 8 vCPUs (AMD EPYC).", "r²SCAN+rVV10 single points for the adatom's vibrations in the DFT code, 6 runs (81 atoms): 204 to 414 s each on 16 vCPUs (AMD EPYC, AMD EPYC 9755, Intel Xeon).", "PBEsol relaxation of a bulk metal in the DFT code (1 atoms): 7 s on 8 vCPUs (AMD EPYC).", "PBEsol relaxation of a clean slab, 2 runs (80 atoms): 33 to 232 s each on 16 vCPUs (AMD EPYC).", "PBEsol single point of a clean slab, with the search for lower states, in the DFT code (80 atoms): 256 s on 16 vCPUs (AMD EPYC).", "PBEsol states of a free atom in the DFT code (1 atoms): 11 s on 8 vCPUs (AMD EPYC).", "PBEsol points that settle a minimum, and its search for lower states, in the DFT code, 3 runs (81 atoms): 293 to 766 s each on 16 vCPUs (Intel Xeon).", "PBEsol points that settle a saddle, and its search for lower states, in the DFT code, 4 runs (81 atoms): 233 to 513 s each on 16 vCPUs (AMD EPYC, Intel Xeon).", "RPBE relaxation of a bulk metal in the DFT code (1 atoms): 6 s on 8 vCPUs (AMD EPYC).", "RPBE relaxation of a clean slab, 2 runs (80 atoms): 34 to 230 s each on 16 vCPUs (AMD EPYC).", "RPBE single point of a clean slab, with the search for lower states, in the DFT code (80 atoms): 323 s on 16 vCPUs (AMD EPYC).", "RPBE states of a free atom in the DFT code (1 atoms): 7 s on 8 vCPUs (AMD EPYC).", "RPBE points that settle a minimum, and its search for lower states, in the DFT code, 3 runs (81 atoms): 355 to 594 s each on 16 vCPUs (Intel Xeon).", "RPBE points that settle a saddle, and its search for lower states, in the DFT code, 4 runs (81 atoms): 369 to 1,280 s each on 16 vCPUs (Intel Xeon)."]}